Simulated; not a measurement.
{"formula": "Ca3Y5Se8", "space_group": "R-3m", "property": "orbital make-up of the electronic states", "method": {"name": "r²SCAN, with Löwdin's projections of the states", "program": "our DFT code", "known_error": "In our tests on 61 crystals, our DFT code and VASP agreed within 0.05 eV on a centre and 1 point on a share nine times in ten, but another choice of orbitals often changes a share by 10 to 60% of itself, and typically moves a centre by 0.1 eV, or by 0.3 for an early metal's d and 0.7 for a metal's p."}, "notes": ["Our DFT code projects the states on free atoms' orbitals, made orthogonal by Löwdin's method, and our own script averages over energy, so counts and shares are approximate.", "A shell's centre is the mean energy of the middle 80% of its filled states, over all its element's atoms, and its marks are the means around their 10% and 90% points. Its count includes its share of the bonds, so a formally empty shell has one too.", "Energies are from the Fermi level, and states are counted down to −17 eV. A shell may have gaps between its marks, so its centre is a mean and needn't be a level. Weight in a distant band can pull a mark far out, and the centre too.", "Densities of states are of both spins, and are converged to about 5%, except beside narrow peaks and in dips. Those at the Fermi level are averaged over about 0.1 eV, so beside a steep edge they take in its tail.", "The rest of the states lies in shells that aren't named, such as most elements' outer s, or in no orbital, as between the atoms. Most metals' empty p shells aren't projected on, so their neighbours' counts and shares take in part of that weight.", "The empty d shell of Ca is projected on for the shares, and not for the counts.", "The d shells of Ca and Y are wide enough to take in part of the neighbours' states, so their weight in the filled states and at the Fermi level can be too high.", "These states are calculated without spin–orbit coupling, which would split Se 4p."], "structure": {"cell": {"a": 8.192, "c": 20.218}, "sites": [["Ca", "9d", 0.5, 0, 0.5], ["Y", "3a", 0, 0, 0], ["Y", "3b", 0, 0, 0.5], ["Y", "9e", 0.5, 0, 0], ["Se", "6c", 0, 0, 0.2512], ["Se", "18h", 0.1662, 0.8338, 0.5838]], "relaxed_in": "r²SCAN", "starting_structure": "a calculated one from the Alexandria database"}, "values": {"filled_shells": {"Y 4d": {"electrons_per_atom": 2.2, "centre_eV": null, "lower_mark_eV": null, "upper_mark_eV": -0.3}, "Se 4p": {"electrons_per_atom": 4.9, "centre_eV": -4.98, "lower_mark_eV": -6.1, "upper_mark_eV": -4.1}}, "states_at_the_fermi_level_per_eV_per_atom": 0.33, "mean_states_per_eV_per_atom_in_ranges_from_the_fermi_level": {"−1.5 to 0 eV": 0.21, "−0.3 to 0 eV": 0.35, "0 to 0.3 eV": 0.38, "0 to 1.5 eV": 0.58}, "shares_at_the_fermi_level_percent": {"Y 4d": 72, "Ca 3d": 13, "Se 4p": 8, "the rest": 7}, "states_at_the_fermi_level_per_eV_per_atom_of_its_element": {"Ca 3d": 0.23, "Y 4d": 0.75, "Se 4p": 0.054}}, "ground_state": {"method": "r²SCAN", "program": "our DFT code", "energy_above_hull_meV_per_atom": 17, "magnetic_order": "none"}, "notes_on_the_results": {"notes": ["Part of Y 4d lies far down, among the s bands, which pull its lower mark down to −11.0 eV, and can pull its centre too, which comes out at −3.85 eV, so neither is given as a value.", "Within 1.5 eV of the Fermi level the density of states, per eV and atom and averaged over about 0.1 eV, is highest (0.90) at the upper end of that range. Within 1.5 eV of the Fermi level it is lowest (0.027) at the lower end of that range."]}, "run_times": {"this_property": ["Our DFT code, r²SCAN single point with density of states, 2 runs (16 atoms, 6×6×6 k-mesh, 10×10×10 k-mesh for the density of states): 41 to 50 s each on 16 vCPUs (AMD EPYC).", "Of these, the runs added for the analysis of the shells (methods run: r²SCAN) used 11 vCPU-minutes.", "Of these, the runs added for the analysis of the Fermi level (methods run: r²SCAN) used 13 vCPU-minutes.", "A calculation may also rest on runs that weren't added for it."]}}